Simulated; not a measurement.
{"formula": "CeFe2F8", "space_group": "Cm", "property": "Bader charges", "method": {"name": "r²SCAN+U (U = 1 eV on Ce and 2.5 eV on Fe), with Bader's analysis of the density", "program": "our DFT code", "known_error": "In our tests on over 100 crystals, our DFT code's and VASP's mean charges of an element differed by 0.01 e in the median, and by about 0.3 e at most, in perchlorates, where our DFT code's match a calculation with all the electrons."}, "notes": ["Sites are numbered by element in the order of the structure's list, and are given only where an element's atoms differ by 0.05 e or more.", "A Bader charge is not an oxidation state: in a salt it's usually smaller, and in an alloy it also counts how the atoms share the space.", "Our own script averages the atoms' charges, and gives any maximum of the density on a bond between two like atoms of a non-metal or metalloid to those atoms.", "The remaining notes are on the crystal's structure and ground state.", "The crystal's structure is within 0.1 Å of space group Fmm2.", "In our tests on five chlorides and bromides, the gap in r²SCAN with a U was up to 1.5 eV too narrow. We have tested no fluoride, whose gap may be several eV too narrow.", "r²SCAN+U can choose the wrong magnetic order, or give one to a crystal that really has none.", "With a U, an order of the d orbitals can distort a crystal far more than it really does."], "values": {"mean_charges_e": {"Ce": 2.41, "Fe": 1.88, "F": -0.77}, "charges_of_unlike_sites_e": {"Fe1": 2.14, "Fe2": 1.63}, "mean_basin_volumes_Å3": {"Ce": 17.3, "Fe": 8.5, "F": 13.8}}, "structure": {"cell": {"a": 6.982, "b": 7.004, "c": 6.85, "beta": 120.47}, "sites": [["Ce", "2a", 0, 0, 0], ["Fe", "2a", 0.3085, 0, 0.6179], ["Fe", "2a", 0.6888, 0, 0.379], ["F", "2a", 0.0306, 0, 0.6338], ["F", "2a", 0.3659, 0, 0.1478], ["F", "2a", 0.6037, 0, 0.6301], ["F", "2a", 0.7825, 0, 0.1526], ["F", "4b", 0.186, 0.1893, 0.3725], ["F", "4b", 0.4187, 0.2028, 0.8329]], "relaxed_in": "r²SCAN+U (U = 1 eV on Ce and 2.5 eV on Fe)", "starting_structure": "a calculated one from the Open Quantum Materials Database"}, "ground_state": {"method": "r²SCAN+U", "program": "our DFT code", "energy_above_hull_meV_per_atom": 53, "magnetic_order": "ferrimagnetic"}, "notes_on_the_results": {"notes": ["The remaining notes are on the crystal's structure and ground state.", "The crystal's relaxation began in space group I-4 with 11 atoms in the primitive cell, and didn't keep that symmetry."]}, "run_times": {"this_property": ["Our DFT code, r²SCAN+U single point with Bader charges (11 atoms, 720 k-points, spin-polarised): 2.8 min on 16 vCPUs (Intel Xeon)."]}}